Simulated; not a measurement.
{"title": "the first reaction of Cl₂ near the Si–H end group's bond of (*Si)(*SiH)₂SiH, on Si(110), with one H on each top Si atom", "sort": "an etchant's first reaction at a bond", "process": "chemical etching, by neutral molecules or atoms in a vacuum, with no ions, light or solvent", "equation": "the surface + Cl₂(g) → Cl (on a further Si50) + Cl (on the site's own Si49 and its neighbour H73), with the surface's Si49–H73 (the named bond) parted", "notation": "A star marks an atom that is bound to the rest of the solid, a dot a dangling bond, and (g) one molecule or atom in the gas.", "surface": "Si(110), with one H on each top Si atom.", "molecules": ["Cl₂, chlorine"], "method": {"slab": "The slab was cut from the bulk crystal, with 5 atomic layers and an H-capped back. The lowest layer and its H are held. For this record DFT relaxed all but the 24 held atoms of the slab's 84 (Si₆₀H₂₄), in a periodic cell of 11.53 by 10.87 Å at 90° (1.25 nm²) that is 27.5 Å high. The cell's sides and the held atoms' places were set beforehand, with our DFT code, another plane-wave PAW code.", "dft": "Plane-wave PAW DFT in VASP 6.6.1, with a cutoff of 500 eV, a 2×2 mesh of k-points shifted from Γ by 0.5 and 0.5 of a step, Gaussian smearing of 0.01 eV and a dipole correction. Each gas is one molecule in a box, at the same cutoff. The PAW datasets are VASP's Cl_h, H_GW and Si, whose projectors are applied in real space on slabs. Structures were converged on r²SCAN+rVV10's own forces, to 0.03 eV/Å unless a doubt says otherwise, by our optimiser, in which a learned potential only chooses the next point. Each energy is then a single point from a fresh start, with its total moment held at a whole number. Where a closed shell on a slab had orbitals that polarise easily, or a narrow gap, a start with opposed moments was tried too, and a triplet if that won, if the gap was narrow or, in r²SCAN+rVV10, if one atom had filled and empty levels close together. A molecule with a small gap was tried at other total moments. Other methods began from r²SCAN+rVV10's moments, and on a slab kept an open shell's total. The lowest state is given, and that search can miss a lower one. The values in HSE06-D3(BJ), rev-vdW-DF2 and RPBE are such single points on r²SCAN+rVV10's structures, and not those methods' own minima or saddles. RPBE has no dispersion term, so can put a state that dispersion binds, as it does a large adsorbed molecule, far too high. Short launches in RPBE start each run, seed its spins, and print the charges of r²SCAN+rVV10's orbitals, which they then hold still. Their energies and forces, of which VASP can warn, aren't used. HSE06's exact exchange is on VASP's coarser grid (PRECFOCK = Fast), which by an estimate puts about 1% of such cases off by 0.02 to 0.05 eV, or over 10% of a small value.", "search": "Paths were searched with the potential PET-MAD (PET-MAD-S 1.6, learned from r²SCAN without spin), with D3(BJ) added. From 3 choices of reacting atoms it relaxed 112 poses with the bonds half made, tried to climb from 16 of them to saddles, and drove the bonds from 10 other starts, and found 11 paths, repeats included. The choices were of these sorts: end on; side on. 6 of the lowest paths were then tried in DFT. The record gives one that runs downhill from the gas if there is one, and otherwise the lowest, preferring those without side reactions. Each saddle has a negative curvature in DFT, and was followed down on both sides. A lower path, or another reaction altogether, may exist. Any barrier between the gas and the path's start wasn't searched for in DFT. Beside those counts, a second search from 40 new starts, with another learned potential, offered DFT two further paths. The path that is given came from it. Paths that begin after some other reaction were refused.", "zero_point_terms": "They are harmonic, from the vibrations of 4 atoms at and around the reacting bonds, with all the others held. DFT's are from central differences of 0.03 Å, which soften the turning of an X–H, so that a free H₂'s or HF's reads up to about 200i cm⁻¹. "}, "known_errors": ["Where 17 saddles from the same search were set against experiments, mostly for small molecules on silicon and metals, r²SCAN+rVV10's energy from the gas was off by 0.38 eV on average (70% of their mean size), and too low in 16. Against seven measured activation energies of eliminations from silanes, halodisilanes and germanes in the gas, r²SCAN+rVV10 with zero-point terms was off by 0.18 eV on average (8%), and missed our mark on the changes between like reactions (0.28 eV off, or about 100% of their mean size). On those molecules ωB97M-V (7%) and CCSD(T) (5%) met our marks. The highest step of one atom's removal didn't predict the measured activation energies of eight whole etches of Si and SiO₂, and missed our mark. Three of those, all by halogens or their atoms, had a stage for which no path to a stable product was found, and the other five were off by 0.8 eV on average (about 80%). These checks, and any counts of repeated searches, are from calculations in our DFT code, another code. The quickest 26 of 28 steps that were searched afresh in both codes had the same sort of outcome, though in one a search found only a part of the path. Their r²SCAN+rVV10 barriers and other energies differed by a mean 0.018 eV (under 2%), and by at most 0.05 eV but for two reaction energies (0.13 and 0.28 eV), whose searches probably found different products. The other 2 weren't compared.", "In a random 44 steps with a whole barrier, a harder search from another seed moved that by a mean 0.04 eV (3%), and lowered no highest saddle by over 0.05 eV, but in two it found only a barrier 0.3 or 0.5 eV (5 or 48%) higher. Of eight with a partial or stray path, it lowered one by 1.05 eV (75% of those barriers' mean). Of 11 with no barrier, it gave a saddle in one. ", "Energies are electronic ones, extrapolated to no smearing, with no zero-point, thermal or entropy terms and no spin–orbit coupling. They hold for this slab and coverage, and the slab's size wasn't varied for this case.", "Only this bond was searched, so the etchant may react more easily at another. "], "doubts": ["Some of these results are doubtful; see the notes after them."], "reacting_bonds": {"mechanism_searched": "A search for the cleavage of just this bond found no path from the whole etchant and surface. So this one asked only for one Cl–Cl bond's parting beside it, and the equation tells what followed.", "how_the_search_began": "end on", "bonds_to_break": ["Cl85–Cl86"], "pairs_that_the_search_drew_together": ["H73–Cl85"]}, "outcome": "One saddle was found on the path.", "values": [{"quantity": "barrier", "definition": "The energy of the saddle less that of the path's start.", "eV": {"r²SCAN+rVV10": 0.27, "HSE06-D3(BJ)": 0.47, "rev-vdW-DF2": 0.23, "RPBE": 0.65}, "agreement": "The slab's 3 methods with dispersion span 0.24 eV, or 89% of r²SCAN+rVV10's value.", "zero_point_term_to_add_eV": {"r²SCAN+rVV10": -0.04}}, {"quantity": "saddle's energy from the gas", "definition": "The energy of the saddle less that of the reactants apart. It's negative where the saddle lies below the gas's level.", "eV": {"r²SCAN+rVV10": 0.08, "HSE06-D3(BJ)": 0.28, "rev-vdW-DF2": 0.0, "RPBE": 0.67}, "agreement": "The slab's 3 methods with dispersion span 0.28 eV. RPBE, without dispersion, has the same sign as r²SCAN+rVV10.", "zero_point_term_to_add_eV": {"r²SCAN+rVV10": -0.04}}, {"quantity": "reverse barrier", "definition": "The energy of the saddle less that of the path's end.", "eV": {"r²SCAN+rVV10": 0.55, "HSE06-D3(BJ)": 0.71, "rev-vdW-DF2": 0.5, "RPBE": 0.6}, "agreement": "The slab's 3 methods with dispersion span 0.21 eV, or 38% of r²SCAN+rVV10's value.", "zero_point_term_to_add_eV": {"r²SCAN+rVV10": -0.05}}, {"quantity": "adsorption energy", "definition": "The energy of the path's start less that of the reactants apart. It's negative where the gas binds, before it reacts. Only places near the reacting sites were searched.", "eV": {"r²SCAN+rVV10": -0.19, "HSE06-D3(BJ)": -0.19, "rev-vdW-DF2": -0.22, "RPBE": 0.02}, "agreement": "The slab's 3 methods with dispersion agree on the sign, and span 0.03 eV, or 16% of r²SCAN+rVV10's value.", "zero_point_term_to_add_eV": {"r²SCAN+rVV10": 0.0}}, {"quantity": "reaction energy", "definition": "The energy of the path's end less that of the reactants apart. It's negative where the step releases energy. The product is the minimum in which this path ends, and may not be the lowest.", "eV": {"r²SCAN+rVV10": -0.46, "HSE06-D3(BJ)": -0.43, "rev-vdW-DF2": -0.5, "RPBE": 0.07}, "agreement": "The slab's 3 methods with dispersion agree on the sign, and span 0.07 eV, or 15% of r²SCAN+rVV10's value. RPBE, without dispersion, has the opposite sign to r²SCAN+rVV10.", "zero_point_term_to_add_eV": {"r²SCAN+rVV10": 0.01}}], "rate_constants": {"about": "log₁₀ of rates in s⁻¹ over one saddle at one site, by harmonic transition-state theory. Each takes its method's energies, and r²SCAN+rVV10's quantum vibrations of the atoms that the zero-point terms cover, with those under 50 cm⁻¹ raised to that. The spread is that of the methods with dispersion. It isn't the whole error, since tunnelling, other paths, anharmonic motion and the other atoms' entropy are left out. None is given where a barrier is too low for the theory, or from a molecule that the method binds by under 3kT. They haven't been checked against measurements, and aren't rates of growth or etching.", "tables": [{"of": "From the gas over the saddle. It's for a free site and an ideal gas at 1 Torr, and holds while adsorbed molecules mostly desorb again. None is given where they would mostly fill the site.", "rates": [{"celsius": 25, "log10_per_second": {"r²SCAN+rVV10": 1.3, "HSE06-D3(BJ)": -2.0, "rev-vdW-DF2": 2.7, "RPBE": -8.6}, "spread_in_decades": 4.7}, {"celsius": 250, "log10_per_second": {"r²SCAN+rVV10": 2.0, "HSE06-D3(BJ)": 0.2, "rev-vdW-DF2": 2.8, "RPBE": -3.6}, "spread_in_decades": 2.6}, {"celsius": 600, "log10_per_second": {"r²SCAN+rVV10": 2.6, "HSE06-D3(BJ)": 1.5, "rev-vdW-DF2": 3.1, "RPBE": -0.8}, "spread_in_decades": 1.6}]}, {"of": "From the path's start over the saddle. The molecule can desorb instead, so this doesn't rank gases by how readily they react.", "rates": [{"celsius": 25, "log10_per_second": {"r²SCAN+rVV10": 8.1, "HSE06-D3(BJ)": 4.8, "rev-vdW-DF2": 8.9, "RPBE": null}, "spread_in_decades": 4.1}, {"celsius": 250, "log10_per_second": {"r²SCAN+rVV10": 9.9, "HSE06-D3(BJ)": 8.1, "rev-vdW-DF2": 10.4, "RPBE": null}, "spread_in_decades": 2.3}]}, {"of": "Backwards from the path's end over the saddle. ", "rates": [{"celsius": 25, "log10_per_second": {"r²SCAN+rVV10": 3.8, "HSE06-D3(BJ)": 1.1, "rev-vdW-DF2": 4.5, "RPBE": 2.9}, "spread_in_decades": 3.4}, {"celsius": 250, "log10_per_second": {"r²SCAN+rVV10": 7.3, "HSE06-D3(BJ)": 5.8, "rev-vdW-DF2": 7.7, "RPBE": 6.8}, "spread_in_decades": 1.9}, {"celsius": 600, "log10_per_second": {"r²SCAN+rVV10": 9.2, "HSE06-D3(BJ)": 8.3, "rev-vdW-DF2": 9.5, "RPBE": 8.9}, "spread_in_decades": 1.2}]}]}, "states": {"about": "All of these are r²SCAN+rVV10's, unless a key names another method. An atom's number is its place in the cell, and a bonded neighbour is any atom within about 1.3 times the sum of the covalent radii, which at a saddle can be a mere contact. Energies count from the surface before the step, with any arriving gas far away. An imaginary wavenumber is from DFT's curvature along a direction that the optimiser's model gave, so its size is roughly a lower limit. Stiff vibrations are the harmonic ones above 1300 cm⁻¹, of the atoms around the reacting bonds alone. A slab's gap and edges are those of the whole thin slab at its k-points, surface states and underside included, so they aren't the material's own. Those points omit Γ, so they can overstate even the slab's gap, and serve only to compare states. Where a molecule has no bound empty level, its LUMO is a state of its box. The dipole is the whole cell's, and is positive where its positive end is on top. Bader's charges are left out where their basins were doubtful, and on a slab with covalent bonds between like atoms, where their signs can mislead. Hirshfeld's are on another scale, and are usually several times smaller. ", "in_order": [{"state": "the surface before the step", "is": "a minimum", "stiff_vibrations_per_cm": [2147], "bonded_neighbours_Å": {"H73": "Si49 1.49"}, "hirshfeld_charges_e": {"H73": -0.07}, "gap_eV": {"r²SCAN+rVV10": 2.07, "HSE06-D3(BJ)": 2.51}, "band_edges_from_the_vacuum_eV": {"r²SCAN+rVV10": {"highest_filled": -5.31, "lowest_empty": -3.23}, "HSE06-D3(BJ)": {"highest_filled": -5.54, "lowest_empty": -3.03}}, "dipole_e_Å": 0.0}, {"state": "the arriving gas", "is": "a molecule of Cl₂", "lengths_Å": {"Cl85–Cl86": 1.99}, "bonded_neighbours_Å": {"Cl85": "Cl86 1.99", "Cl86": "Cl85 1.99"}, "hirshfeld_charges_e": {"Cl85": 0.0, "Cl86": 0.0}, "homo_lumo_gap_eV": {"r²SCAN+rVV10": 3.5, "HSE06-D3(BJ)": 4.8}}, {"state": "the path's start", "is": "a minimum", "energy_eV": -0.19, "lengths_Å": {"Cl85–Cl86": 2.02, "H73–Cl85": 2.13}, "stiff_vibrations_per_cm": [2026], "bonded_neighbours_Å": {"H73": "Si49 1.51", "Cl85": "Cl86 2.02", "Cl86": "Cl85 2.02"}, "hirshfeld_charges_e": {"H73": -0.08, "Cl85": 0.02, "Cl86": -0.04}, "gap_eV": {"r²SCAN+rVV10": 1.5, "HSE06-D3(BJ)": 2.17}, "dipole_e_Å": -0.2}, {"state": "the saddle", "is": "a saddle", "energy_eV": 0.08, "lengths_Å": {"Cl85–Cl86": 2.51, "H73–Cl85": 1.42}, "stiff_vibrations_per_cm": [1772], "bonded_neighbours_Å": {"H73": "Cl85 1.42, Si49 1.84", "Cl85": "H73 1.42, Cl86 2.51, Si49 2.70", "Cl86": "Cl85 2.51"}, "hirshfeld_charges_e": {"H73": 0.03, "Cl85": 0.07, "Cl86": -0.3}, "gap_eV": {"r²SCAN+rVV10": 1.55, "HSE06-D3(BJ)": 1.98}, "dipole_e_Å": -0.66, "other_bonds_since_the_reactants": "Si49–Cl85 formed, and Si49–H73 parted"}, {"state": "the path's end", "is": "a minimum", "energy_eV": -0.46, "lengths_Å": {"Cl85–Cl86": 3.51, "H73–Cl85": 1.29}, "stiff_vibrations_per_cm": [2865], "bonded_neighbours_Å": {"H73": "Cl85 1.29", "Cl85": "H73 1.29, Si49 2.56", "Cl86": "Si50 2.26"}, "hirshfeld_charges_e": {"H73": 0.15, "Cl85": 0.15, "Cl86": -0.26}, "gap_eV": {"r²SCAN+rVV10": 1.26, "HSE06-D3(BJ)": 1.69}, "dipole_e_Å": -0.09, "other_bonds_since_the_reactants": "Si49–Cl85 and Si50–Cl86 formed, and Si49–H73 parted"}]}, "structures": {"about": "Positions in Å of the reacting groups and the atoms that hold them, with the vacuum along +z. The minima and saddles are r²SCAN+rVV10's. The slab is periodic in its plane, so two bonded atoms may be printed a cell apart.", "the path's start": "Si49 5.76 4.11 14.83; Si50 5.77 -1.33 14.88; H73 5.76 3.19 16.03; Cl85 5.79 2.60 18.07; Cl86 5.80 1.93 19.98", "the saddle": "Si49 5.77 4.23 14.69; Si50 5.77 -1.29 15.00; H73 5.76 3.93 16.51; Cl85 5.77 2.55 16.80; Cl86 5.76 0.27 17.85", "the path's end": "Si49 5.76 4.25 14.58; Si50 5.77 -1.15 15.47; H73 5.79 4.18 17.44; Cl85 5.76 3.04 16.84; Cl86 5.77 -0.38 17.60"}, "notes_on_the_results": {"doubts": ["By the path's end, Si49–H73 parted too. The search didn't ask for that, and the energies include it.", "Another proposed path, which might be lower, came to nothing in DFT. The etchant had already reacted where the path began."]}, "run_times": ["search for the step's paths with the learned potential PET-MAD and D3(BJ), 2 runs (86 atoms): 1,230 to 5,327 s each on 16 vCPUs (AMD EPYC).", "starts for a second search with the learned potential PET-MAD and D3(BJ), 2 runs (86 atoms): 275 to 296 s each on 8 vCPUs (AMD EPYC).", "searches for saddles and their ends with a learned potential, and not DFT, 2 runs (86 atoms): 147 to 266 s each on one shared H100.", "search for the lowest product with the learned potential PET-MAD and D3(BJ) (86 atoms): 110 s on 16 vCPUs (AMD EPYC).", "r²SCAN+rVV10 relaxation in VASP, with the learned potential PET-MAD choosing the steps (84 atoms): 458 s on 16 vCPUs (Intel Xeon).", "r²SCAN+rVV10 single point in VASP, after a rough start in RPBE, 9 runs (84 to 86 atoms): 211 to 1,589 s each on 32 vCPUs (AMD EPYC, Intel Xeon).", "r²SCAN+rVV10 relaxation of a molecule in VASP, with the learned potential PET-MAD choosing the steps, 2 runs (2 atoms): 55 to 92 s each on 8 vCPUs (AMD EPYC, Intel Xeon).", "r²SCAN+rVV10 single point of a molecule in VASP, after a rough start in RPBE, 2 runs (2 atoms): 75 to 130 s each on 8 vCPUs (AMD EPYC, Intel Xeon).", "first guesses at the step's saddles with the learned potential PET-MAD and D3(BJ) (86 atoms): 216 s on 16 vCPUs (Intel Xeon).", "relaxations with a learned potential, and not DFT (84 atoms): 13 s on one shared H100.", "checks of the proposed structures with the learned potential PET-MAD and D3(BJ) (86 atoms): 26 s on 8 vCPUs (AMD EPYC).", "r²SCAN+rVV10 relaxation in VASP, with the learned potential PET-MAD choosing the steps, 5 runs (84 to 86 atoms): 235 to 538 s each on 32 vCPUs (AMD EPYC, Intel Xeon).", "rev-vdW-DF2 single point of a molecule in VASP, after a rough start in RPBE, 2 runs (2 atoms): 50 to 137 s each on 8 vCPUs (AMD EPYC, Intel Xeon).", "RPBE single point of a molecule in VASP, after a rough start in RPBE, 2 runs (2 atoms): 15 to 50 s each on 8 vCPUs (AMD EPYC).", "HSE06-D3(BJ) single point of a molecule in VASP, after a rough start in RPBE, 2 runs (2 atoms): 27 to 31 s each on 8 vCPUs (AMD EPYC, Intel Xeon).", "rev-vdW-DF2 single point in VASP, after a rough start in RPBE, 6 runs (84 to 86 atoms): 115 to 650 s each on 16 vCPUs (AMD EPYC, Intel Xeon).", "RPBE single point in VASP, after a rough start in RPBE, 6 runs (84 to 86 atoms): 140 to 424 s each on 16 vCPUs (AMD EPYC, Intel Xeon).", "HSE06-D3(BJ) single point in VASP, after a rough start in RPBE, 6 runs (84 to 86 atoms): 727 to 3,404 s each on 32 vCPUs (AMD EPYC, Intel Xeon).", "r²SCAN+rVV10 force constants by finite differences in VASP, 6 runs (84 to 86 atoms): 1,244 to 3,349 s each on 32 vCPUs (AMD EPYC, Intel Xeon).", "r²SCAN+rVV10 force constants by finite differences in VASP, 2 runs (2 atoms): 252 to 271 s each on 8 vCPUs (AMD EPYC, Intel Xeon).", "single points on a second search's paths with the learned potential PET-MAD and D3(BJ) (86 atoms): 31 s on 4 vCPUs (Intel Xeon).", "r²SCAN+rVV10 search for saddles and their ends in VASP, with the learned potential PET-MAD choosing the steps (86 atoms): 21,560 s on 32 vCPUs (AMD EPYC).", "search for open lines to the bond with the learned potential PET-MAD and D3(BJ) (86 atoms): 332 s on 16 vCPUs (Intel Xeon).", "r²SCAN+rVV10 search for a direct attack in VASP, with the learned potential PET-MAD choosing the steps, 2 runs (86 atoms): 2,231 to 2,373 s each on 32 vCPUs (AMD EPYC)."]}